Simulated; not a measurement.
{"guest": "Mo", "face": "Ta(110)", "about": "Mo in place of Ta, from the face inwards. That bears on whether it gathers at the face of a growing film of Ta, or is buried in it.", "method": "Plane-wave PAW DFT in VASP 6.6.1, with its usual datasets at 450 eV. rev-vdW-DF2 made the structures, from the proposals of the learned potential PET-MAD. RPBE, BEEF-vdW and r²SCAN+rVV10 are single points on those, with all lengths scaled to each one's own lattice. The face is an ideal one, in a small cell with no other defect, and energies are electronic unless they say otherwise. The slab is Ta48, 11.6 Å thick with its lowest 16 atoms held, in a cell of 0.62 nm² by 25.2 Å. Its k-mesh is 3×3 for structures and 4×4 shifted for energies, which are extrapolated from a Gaussian smearing of 0.2 eV, and have a dipole correction. The slab's runs have no spin, and each state was tested for a magnet from one start in rev-vdW-DF2. Against rev-vdW-DF2's, lengths are +1.2% in RPBE, +0.7% in BEEF-vdW, +0.1% in r²SCAN+rVV10. The guest is counted from solid Mo, and the atom that it replaces from solid Ta.", "search": "One Ta atom was replaced in each of 3 of its planes. At each site, PET-MAD relaxed 32 starts up to 1.5 Å off the site, and DFT the lowest one or two that stayed within 2.4 Å of it and left the other atoms on theirs. Any structure in which whole planes of the film had slid was set aside, even if lower, since these values are for the unfaulted film. The guest may be lower between the atoms, on top of the face, or where a neighbour has filled the site, none of which is sought here, and nor is any barrier.", "known_errors": ["Our check against measurements, mostly quoted ones, had only lone atoms in pure metals, with no halogen and only two on a lattice site. It added the interstitials' zero-point energies. For the deepest H's energy against the enthalpy of solution in the bulk, in 14 cases (H), rev-vdW-DF2 was off by a mean 0.11 eV (24% of their mean size), and by 21% in the changes between them, which met our mark. The first figure is 42% in RPBE, 52% in BEEF-vdW and 23% in r²SCAN+rVV10. For the face's state against the deepest, beside the enthalpy of segregation, in 15 cases (C, S, Si and H), rev-vdW-DF2 was off by a mean 0.29 eV (23% of their mean size), and by 56% in the changes between them, which missed our mark. The first figure is 25% in RPBE, 25% in BEEF-vdW and 30% in r²SCAN+rVV10. Those on a lattice site were off by 0.70 eV (50%) and 0.75 eV (79%), against measurements that we had marked beforehand as weak.", "In random samples, the differences between a case's states and tops moved by a mean 0.01 eV (1% of their mean size) and at most 0.10 eV, in 174 cases, with two more k-points each way in rev-vdW-DF2. Lone atoms' formation energies then moved by a mean 0.01 eV (1% of their mean size) and at most 0.14 eV, in 171 cases. The Bader charges' grid wasn't tested.", "Our DFT code, a second code with its own datasets, differed on the energies between states and tops by a mean 0.02 eV (1% of their mean size) and at most 0.14 eV, in 122 cases, and in r²SCAN+rVV10 by a mean 0.02 eV (1% of their mean size) and at most 0.15 eV, in 122 cases. It didn't repeat the formation energies.", "On lattice sites, a larger slab moved those differences in rev-vdW-DF2 by a mean 0.11 eV (13% of their mean size) and at most 0.53 eV, in 18 cases, and the formation energies by a mean 0.09 eV (5% of their mean size) and at most 0.59 eV, in 20 cases.", "Between the atoms, a larger slab moved those differences in rev-vdW-DF2 by a mean 0.08 eV (4% of their mean size) and at most 0.37 eV, in 9 cases, and the formation energies by a mean 0.05 eV (4% of their mean size) and at most 0.20 eV, in 9 cases.", "With three times the starts, on the same potential, 1 of 119 states and 1 of 15 tops were new or over 0.05 eV lower."], "sites": [{"site_under_the_outermost_atoms_Å": 0.0, "the_guest_lies": "in the site", "formation_energy_eV": {"rev-vdW-DF2": -0.17, "RPBE": -0.2, "BEEF-vdW": -0.23, "r²SCAN+rVV10": -0.18, "range": "0.06 eV, 31% of their mean size", "signs": "agree"}, "energy_over_that_at_4.6_Å_eV": {"rev-vdW-DF2": 0.22, "RPBE": 0.17, "BEEF-vdW": 0.15, "r²SCAN+rVV10": 0.22, "range": "0.07 eV, 37% of their mean size", "signs": "agree"}, "in_rev-vdW-DF2": {"move_off_the_site_Å": 0.09, "height_over_the_clean_face's_outermost_atoms_Å": -0.09, "nearest_neighbours_Å": {"Ta": [2.69, 2.69, 2.79, 2.79, 2.79, 2.79, 3.21, 3.21]}, "bader_charge_e": -0.54, "largest_move_of_a_film_atom_Å": 0.07, "it_and_its_neighbours_Å": "Mo 0.00 0.00 -0.09; Ta -1.34 0.95 -2.22; Ta 1.34 -0.95 -2.22; Ta 0.00 2.79 -0.01; Ta -2.63 -0.93 -0.01; Ta 2.63 0.93 -0.01; Ta 0.00 -2.79 -0.01; Ta -1.36 -1.92 -2.27; Ta 1.36 1.92 -2.27"}}, {"site_under_the_outermost_atoms_Å": 2.2, "the_guest_lies": "in the site", "formation_energy_eV": {"rev-vdW-DF2": -0.3, "RPBE": -0.3, "BEEF-vdW": -0.31, "r²SCAN+rVV10": -0.34, "range": "0.04 eV, 13% of their mean size", "signs": "agree"}, "energy_over_that_at_4.6_Å_eV": {"rev-vdW-DF2": 0.08, "RPBE": 0.06, "BEEF-vdW": 0.07, "r²SCAN+rVV10": 0.06, "range": "0.02 eV, of values near zero", "signs": "agree"}, "in_rev-vdW-DF2": {"move_off_the_site_Å": 0.02, "height_over_the_clean_face's_outermost_atoms_Å": -2.27, "nearest_neighbours_Å": {"Ta": [2.71, 2.71, 2.8, 2.8, 2.83, 2.83, 2.83, 2.83, 3.28, 3.28]}, "bader_charge_e": -0.48, "largest_move_of_a_film_atom_Å": 0.1, "it_and_its_neighbours_Å": "Mo 0.00 0.00 -2.27; Ta -1.30 0.92 -0.08; Ta 1.30 -0.92 -0.08; Ta 1.32 -0.94 -4.54; Ta -1.32 0.94 -4.54; Ta 0.00 -2.83 -2.26; Ta -2.67 -0.94 -2.26; Ta 0.00 2.83 -2.26; Ta 2.67 0.94 -2.26; Ta -1.37 -1.94 0.00; Ta 1.37 1.94 0.00"}}, {"site_under_the_outermost_atoms_Å": 4.6, "the_guest_lies": "in the site", "formation_energy_eV": {"rev-vdW-DF2": -0.39, "RPBE": -0.37, "BEEF-vdW": -0.38, "r²SCAN+rVV10": -0.4, "range": "0.03 eV, 8% of their mean size", "signs": "agree"}, "in_rev-vdW-DF2": {"move_off_the_site_Å": 0.02, "height_over_the_clean_face's_outermost_atoms_Å": -4.6, "nearest_neighbours_Å": {"Ta": [2.81, 2.81, 2.81, 2.81, 2.81, 2.81, 2.81, 2.81, 3.32, 3.32, 3.32, 3.32, 3.35, 3.35]}, "bader_charge_e": -0.55, "largest_move_of_a_film_atom_Å": 0.07, "it_and_its_neighbours_Å": "Mo 0.00 0.00 -4.60; Ta -0.01 2.81 -4.60; Ta 2.65 0.93 -4.60; Ta -2.65 -0.93 -4.60; Ta 0.01 -2.81 -4.60; Ta 1.33 -0.94 -2.31; Ta -1.33 0.94 -2.31; Ta -1.33 0.94 -6.89; Ta 1.33 -0.94 -6.89; Ta -1.36 -1.92 -6.95; Ta 1.36 1.92 -2.25; Ta 1.36 1.92 -6.95; Ta -1.36 -1.92 -2.25; Ta -2.73 1.93 -4.59; Ta 2.73 -1.93 -4.59"}}], "run_times": ["rev-vdW-DF2 single points on a crystal at several volumes in VASP, 2 runs (1 atoms): 353 to 398 s each on 16 vCPUs (AMD EPYC).", "RPBE single points on a crystal at several volumes in VASP, 2 runs (1 atoms): 25 s each on 16 vCPUs (AMD EPYC).", "BEEF-vdW single points on a crystal at several volumes in VASP, 2 runs (1 atoms): 386 to 420 s each on 16 vCPUs (AMD EPYC).", "r²SCAN+rVV10 single points on a crystal at several volumes in VASP, 2 runs (1 atoms): 94 to 97 s each on 16 vCPUs (AMD EPYC).", "a search with the learned potential PET-MAD, 4 runs (48 atoms): 24 to 40 s each on 16 vCPUs (AMD EPYC, Intel Xeon).", "rev-vdW-DF2 relaxation of a slab in VASP, with the learned potential PET-MAD choosing the steps, 5 runs (48 atoms): 593 to 886 s each on 16 vCPUs (AMD EPYC).", "rev-vdW-DF2 single point on a slab in VASP, with Bader's charges by critic2, 4 runs (48 atoms): 380 to 1,158 s each on 16 vCPUs (AMD EPYC, Intel Xeon).", "RPBE, BEEF-vdW and r²SCAN+rVV10 single points on a slab in VASP, 4 runs (48 atoms): 2,018 to 3,173 s each on 16 vCPUs (AMD EPYC, Intel Xeon).", "rev-vdW-DF2 test for spin in VASP, 4 runs (48 atoms): 1,242 to 1,378 s each on 16 vCPUs (AMD EPYC, Intel Xeon)."]}